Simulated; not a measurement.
{"formula": "Y5Mg4Pd", "space_group": "P4/mmm", "property": "surface energy and work function", "of": {"face": "(1 0 0)", "terminations": ["5 Y, with Mg4Pd at 1.84 Å beneath it as cut", "Mg4Pd, with 5 Y at 1.84 Å beneath it as cut"]}, "method": {"name": "r²SCAN on a slab", "program": "dft", "known_error": "In our r²SCAN tests on four faces of Fe and Ni, work functions were 0.25 to 1.0 eV too low, and Fe's mean surface energy matched measurement; other magnets' are untested."}, "notes": ["The slab was started in the crystal's magnetic order, and no other was tried at the face.", "The surface stress is rough: in our test on one face of a metal, it went from 0.8 to 1.9 N/m with the mesh and the thickness.", "The cut breaks 22.5 Y–Mg (3.26 to 3.32 Å), 7.0 Y–Y (3.68 Å), 5.6 Mg–Mg (3.68 Å) and 5.6 Y–Pd (3.08 Å) bonds per nm², for the two new faces together.", "The slab's two sides differ, so its energy and stress are their means, and any pair of numbers is in the order of the terminations.", "The slab is bare and stoichiometric. A learned potential (PET-OMat) chose its cut and starting positions, from which r²SCAN relaxed it, with its middle held. A reconstruction may have been missed, and no other thickness was tried."], "caution": "The crystal's structure or ground state is in some doubt; see the notes after the results.", "values": {"mean_surface_energy_J_per_m2": 1.1, "work_function_eV": [3.03, 3.59], "mean_tensile_surface_stress_averaged_over_directions_N_per_m": 1.3, "outer_atoms_move_out_from_slab_middle_A": [{"Y": {"least": -0.15, "greatest": -0.04}}, {"Mg": 0.16, "Pd": -0.52}]}, "structure": {"cell": {"a": 3.684, "c": 19.345}, "sites": [["Y", "1a", 0, 0, 0], ["Y", "2g", 0, 0, 0.2075], ["Y", "2g", 0, 0, 0.4153], ["Mg", "2h", 0.5, 0.5, 0.1041], ["Mg", "2h", 0.5, 0.5, 0.3092], ["Pd", "1d", 0.5, 0.5, 0.5]], "relaxed_in": "r²SCAN", "starting_structure": "a calculated one from the Alexandria database", "slab": {"atoms": 30, "thickness_A": 11.1, "surface_cell": {"a": 3.68, "b": 19.34, "gamma": 90.0}}}, "ground_state": {"method": "r²SCAN", "program": "dft", "energy_above_hull_meV_per_atom": 23, "magnetic_order": "ferromagnetic", "kind_of_order_is_decided_in_this_method": false}, "notes_on_the_results": {"notes": ["The remaining notes are on the crystal's structure and ground state.", "The magnetic order is undecided, since the lowest states are too close to rank with confidence. DFT often gives a metal weak moments that the real one lacks, so this one's may not be real."]}, "run_times": {"this_property": ["The learned potential PET-OMat, first guess at the structure, which DFT may not use (10 atoms): 11 s on 4 vCPUs (Intel Xeon).", "The learned potential PET-OMat, screening and relaxations of candidate slabs, 3 runs (at most 96 atoms): from 24 s (1 face) to 2.6 min (15 faces) on 16 vCPUs, summing to 3.9 min.", "r²SCAN relaxation in a fixed cell, 4 runs (spin-polarised, cell with vacuum): from 22 s (10 atoms, 100 k-points, 4 steps) to 3.6 min (30 atoms, 20 k-points, 4 steps) on 16 vCPUs, summing to 6.8 min.", "r²SCAN single point, 7 runs (spin-polarised): from 22 s (10 atoms, 900 k-points) to 9.4 min (30 atoms, 45 k-points, cell with vacuum) on 16 vCPUs, summing to 16 min.", "Together these used 7.1 vCPU-hours.", "These runs were for 4 cuts of its faces together."]}}